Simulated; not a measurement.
{"formula": "Fe2NbGa", "space_group": "Fm-3m", "property": "magnetic ground state among collinear orders", "method": {"name": "r²SCAN", "program": "dft", "known_error": "On metals of V to Ni other than oxides and halides in our tests, it told rightly whether a magnet has a net moment or is an antiferromagnet in 82 of 96, made strong magnets' net moments 14% too large on average, and gave moments to 13 of 22 that have no magnetic order. Its competing phases and elements may have used any of our builds. Put on one zero, their energies agreed within 0.13 meV per atom in nine of ten, but about one magnetic run in fifty ended in another state."}, "notes": ["The moments are spins alone, and a site's is that within a sphere whose radius is about 0.4 of its atom's shortest bond.", "r²SCAN puts the magnetic metals Cr, Fe and Co too low in energy beside many of their compounds, so one that has been made can seem unstable, most of all where that element is among its competing phases.", "Plain r²SCAN's moments in the antiferromagnetic metals that we tested were about right where the measured ones are large, but 1 to 2 μB too high where those are about 2 μB or less. Plain r²SCAN also gives moments, small or large, to many metals that have no magnetic order."], "caution": "Some of these results are doubtful; see the notes after them.", "values": {"magnetic_order": "antiferromagnetic", "kind_of_order_is_decided_in_this_method": true, "net_moment_μB_per_formula_unit": 0.0, "site_moments_μB": {"Fe": [2.21, -2.21]}, "list_of_orders": [{"order": "the ground state's order (spins opposed in 1/3 of the Fe–Fe pairs at 3.02 Å)", "energy_meV_per_magnetic_atom": -188}, {"order": "spins opposed in half of the Fe–Fe pairs at 3.02 Å", "energy_meV_per_magnetic_atom": -66}, {"order": "spins opposed in all of the Fe–Fe pairs at 3.02 Å (1.0 μB on Fe)", "energy_meV_per_magnetic_atom": -27}, {"order": "spins opposed in 2/3 of the Fe–Fe pairs at 3.02 Å", "energy_meV_per_magnetic_atom": -1.7}, {"order": "parallel spins on Fe with Nb opposed", "energy_meV_per_magnetic_atom": 0}]}, "structure": {"cell": {"a": 6.004}, "sites": [["Fe", "8c", 0.25, 0.25, 0.25], ["Nb", "4a", 0, 0, 0], ["Ga", "4b", 0.5, 0.5, 0.5]], "relaxed_in": "r²SCAN", "starting_structure": "a calculated one from the Open Quantum Materials Database"}, "ground_state": {"method": "r²SCAN", "program": "dft", "energy_above_hull_meV_per_atom": 91}, "notes_on_the_results": {"notes": ["By their coarse meshes of k-points, the list's energies can be several meV off.", "Spins are opposed in 1/3 of the Fe–Fe pairs at 3.00 Å and in 2/3 at 4.25 Å. The spins form alternating (100) layers, 3.0 Å apart.", "This is the lowest state found from eight collinear starts. The list's distances and energies, per Fe, are from rougher runs with fewer k-points, on the structure relaxed from parallel spins. With the two compared states relaxed and with the full k-points, this state lies 194 meV per Fe below the state whose large Fe spins are parallel. The list leaves out further states, from −22 up.", "In its magnetic order, a distortion strains the crystal by up to 0.9%, which is averaged out in the structure that is given."]}}